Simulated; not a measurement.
{"formula": "Ba12Ag6Zn", "space_group": "Im-3", "property": "magnetic ground state among collinear orders", "method": {"name": "r²SCAN", "program": "dft", "known_error": "On metals with no moment on V to Ni or in an f shell in our tests, it told rightly whether a magnet has a net moment or is an antiferromagnet in 4 of 7, gave moments to 7 of 18 that have no magnetic order, and made weak magnets' moments several times too large. Its competing phases and elements may have used any of our builds. Put on one zero, their energies agreed within 0.13 meV per atom in nine of ten, but about one magnetic run in fifty ended in another state."}, "notes": ["The moments are spins alone, and a site's is that within a sphere whose radius is about 0.4 of its atom's shortest bond.", "r²SCAN can give a metal moments that are too large, or that the real one lacks, and can choose the wrong order."], "caution": "Some of these results are doubtful; see the notes after them.", "values": {"magnetic_order": "ferromagnetic", "kind_of_order_is_decided_in_this_method": true, "net_moment_μB_per_formula_unit": 2.24, "magnetisation_T": 0.032, "site_moments_μB": {"Zn": 0.49}, "spin_polarisation_at_fermi_level_percent": -1, "list_of_orders": [{"order": "parallel spins", "energy_meV_per_magnetic_atom": 0}, {"order": "spins opposed in 1/4 of the Zn–Zn pairs at 10.23 Å", "energy_meV_per_magnetic_atom": 12.2}, {"order": "parallel spins (0.5 μB on only half of the Zn)", "energy_meV_per_magnetic_atom": 42}, {"order": "spins opposed in all of the Zn–Zn pairs at 10.23 Å", "energy_meV_per_magnetic_atom": 162}]}, "structure": {"cell": {"a": 11.812}, "sites": [["Ba", "24g", 0, 0.181, 0.3019], ["Ag", "12e", 0.1206, 0, 0.5], ["Zn", "2a", 0, 0, 0]], "relaxed_in": "r²SCAN", "starting_structure": "a calculated one from the Alexandria database"}, "ground_state": {"method": "r²SCAN", "program": "dft", "energy_above_hull_meV_per_atom": 41}, "notes_on_the_results": {"notes": ["By their coarse meshes of k-points, the list's energies can be several meV off.", "The polarisation is averaged over about 0.1 eV, and is negative since it favours the minority spin.", "This is the lowest state found from five collinear starts. The list's distances and energies, per Zn, are from rougher runs with fewer k-points, on the structure relaxed from parallel spins. With the two compared states relaxed and with the full k-points, the best other state lies 6.5 meV per Zn higher. Most of the moment lies outside the spheres of the atoms that count as magnetic, so these energies aren't couplings between those atoms' spins. The best other state turns over less often than the simplest orders do, as with two layers up and two down, or unevenly, as with one spin in four. Against parallel spins, the lowest of the simplest lies at +153 meV per Zn with the full k-points. The list leaves out the state without moments, which lies at +292.", "The best other state, which lay at +12.2 meV per Zn in the rougher runs, has relaxed into a structure that differs from the ground state's by shifts of up to 0.11 Å. A start with parallel spins that is relaxed from there reaches no clearly lower form."]}}